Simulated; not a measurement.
{"material": "amorphous Ga₂O₃", "defect": "Al in place of Ga", "method": "These results are calculated by density functional theory, in the hybrid HSE06 unless a key names another functional. The film is modelled by 6 periodic cells, with no surface, which were chosen from 8 for a low energy and a wide gap. First the learned potential PET-MAD-S 1.6 quenched them from the melt at about 50 K/ps, with springs to keep hot anions from pairing. r²SCAN then aged each by keeping whichever of over 100 local disturbances lowered it, and r²SCAN+rVV10 relaxed it to zero stress. Plain r²SCAN then relaxed its atoms once more. Each site is a random Ga atom of a cell. The film only relaxes about the defect, and isn't melted or annealed with it, so an impurity that was there during growth may be bonded otherwise. Our plane-wave PAW DFT code relaxed each charge at fixed volume and spin, first in r²SCAN (500 eV) from distorted starts and from the neighbouring charges' structures, and then in HSE06 (450 eV) from the best of those, at the k-point (¼, ¼, ¼), with Γ too for the band edges. Spin–orbit coupling and zero-point motion are left out. Charged cells have Kumagai and Oba's correction, and vertical levels that of Gake et al., both in our own code, with the film's dielectric constants from perturbation theory in r²SCAN, at Γ in one to three of its cells.", "known_error": "In our tests, mostly on vacancies, H and main-group guests in oxides and nitrides, a site's thermodynamic level in HSE06 moved by 0.05 eV in VASP at the same structures (root mean square), by 0.2 in a cell four times as large, and by 0.2 with 60% more starts, which moved a mean of six sites by 0.1. Most hardly moved, and a few by 1 eV or more. Those starts moved HSE06's vertical levels by 0.4 eV, and formation energies in both HSE06 and r²SCAN by 0.2, apart from two sites in Si₃N₄. Where we compared them, HSE06's gaps of such cells lay from about 1.5 eV under measured ones (SiO₂ and AlN) to about 1 over (Nb₂O₅), so whether a level near an edge is in a real film's gap isn't settled.", "check_against_measurements": "In HSE06, eleven vertical levels in amorphous oxides were 0.9 eV from measured absorption, photoemission and detrapping energies (root mean square), which misses our bar of 0.6, though an absorption also has the attraction that these leave out. The error in a change was 1.2 eV, against 2.1 for predicting none. HSE06's thermodynamic levels in two silicate glasses failed against redox potentials in melts: under 80% of pairs were in order, and changes were worse than predicting none. A melt compensates each charge and these cells don't, and the errors follow the defect's charge, by about 1 eV for each unit.", "definitions": "A level is the Fermi level at which two relaxed charges are equal in energy, whatever barrier lies between them. A vertical level keeps the atoms of its first charge, and has no attraction between electron and hole. Each method's edges are its own highest filled and lowest empty levels of the same cell with nothing added. They can be tail states, and they and the film's own traps can lie on the miscoordinated atoms that a fast quench leaves. U is the level at which a charge gains an electron less that at which it loses one. It is given only at sites where every carrier is on or beside the defect, and the spin on the Al changes in both steps with no bond between anions made or broken, so its mean needn't be the difference of the mean levels. A carrier counts as spread if under about half of it lies in a sphere of 15 atoms' volume. So small a cell can't hold a shallow, hydrogen-like state. A state with no unpaired electron is spin-restricted. Each method has its own state of each charge, which is the lowest that it found, except that one with a spread carrier has to be 0.7 eV lower to count, and one with a carrier trapped elsewhere 0.5 eV. Charges that weren't tried can be lower, as the film itself can trap further carriers. A bond is any contact within 0.45 Å of the covalent radii's sum that no third atom bridges at over 80°. Formation energies have the Fermi level at the method's own valence edge, and exchange atoms with fcc Al and α-Ga. They leave out what the glass itself gained, where undoing the defect shows a gain. If the Al held all the change, its formal valence would be the charge plus 3. An atom's spin or share is that in its Voronoi cell.", "charges_tried": ["+1", "0", "−1"], "site": "5 of 6", "place_angstrom": [6.18, 3.78, 1.15], "bonds_of_the_Ga_that_was_there_in_r2scan": "O at 1.84, O at 1.85, O at 1.86, O at 1.89 Å", "the_host_cells_atoms_by_number_of_bonds_in_r2scan": {"Ga": {"4": 17, "5": 22, "6": 3}, "O": {"2": 1, "3": 54, "4": 8}}, "structure_before_relaxing_made_from_the_r2scan_host": {"lattice_angstrom": [[10.882, 0.037, -0.084], [0.038, 10.499, -0.013], [-0.081, -0.012, 10.532]], "positions_angstrom": {"Ga1": [6.39, 2.27, 8.42], "Ga2": [7.03, 3.82, 4.78], "Ga3": [2.25, 4.35, 4.91], "Ga4": [0.13, 8.71, 8.74], "Ga5": [3.5, 2.39, 10.21], "Ga6": [4.71, 9.32, 2.86], "Ga7": [4.74, 5.57, 3.38], "Ga8": [6.81, 8.85, 5.44], "Ga9": [7.49, 9.39, 2.06], "Ga10": [9.65, 9.71, 4.56], "Ga11": [5.75, 0.45, 0.28], "Ga12": [3.3, 2.16, 6.96], "Ga13": [8.71, 1.4, 6.09], "Ga14": [9.72, 4.22, 1.78], "Ga15": [8.01, 6.52, 3.33], "Ga16": [10.08, 4.19, 5.67], "Ga17": [5.25, 7.58, 8.38], "Ga18": [0.63, 6.13, 3.08], "Ga19": [3.73, 9.44, 6.24], "Ga20": [4.33, 2.37, 3.46], "Ga21": [3.18, 7.29, 1.44], "Ga22": [5.77, 1.2, 5.47], "Ga23": [9.52, 2.74, 8.77], "Ga24": [3.07, 5.84, 9.56], "Ga25": [6.02, 7.25, 0.77], "Ga26": [4.87, 4.76, 6.8], "Ga27": [2.9, 10.19, 8.76], "Ga28": [0.58, 1.2, -0.06], "Ga29": [8.49, 0.08, 9.2], "Ga30": [8.65, 1.69, 1.49], "Ga31": [2.4, 0.4, 1.94], "Ga32": [0.32, 1.85, 3.88], "Ga33": [8.45, 7.88, 9.49], "Ga34": [7.88, 5.08, 9.71], "Ga35": [0.38, 5.89, -0.16], "Ga36": [10.35, 8.97, 1.28], "Ga37": [7.83, 6.4, 6.58], "Ga38": [0.29, 7.05, 6.09], "Ga39": [1.63, 9.01, 3.83], "Ga40": [1.24, 3.59, 8.26], "Ga41": [2.48, 4.13, 1.76], "O42": [3.3, 8.77, 4.62], "O43": [4.2, 0.75, 2.54], "O44": [6.68, 0.57, 9.2], "O45": [1.09, 10.23, 9.18], "O46": [3.31, 4.25, 0.1], "O47": [1.93, 6.86, 0.17], "O48": [5.47, 10.03, 6.07], "O49": [6.59, 7.87, 9.62], "O50": [7.78, 3.4, 8.97], "O51": [6.71, 4.86, 6.34], "O52": [6.95, 1.89, 6.66], "O53": [4.81, 3.92, 2.36], "O54": [4.06, 1.87, 5.28], "O55": [8.02, 7.46, 4.92], "O56": [10.19, 2.4, 2.28], "O57": [9.59, 5.05, 0.06], "O58": [0.23, 2.86, 9.76], "O59": [0.67, 10.34, 1.18], "O60": [6.36, 7.61, 6.83], "O61": [7.96, 3.42, 1.56], "O62": [9.43, 1.32, -0.16], "O63": [10.18, 0.94, 4.99], "O64": [4.86, 3.08, 7.71], "O65": [0.5, 3.53, 4.64], "O66": [2.97, 9.03, 2.12], "O67": [3.84, 8.72, 7.99], "O68": [7.64, 7.46, 1.82], "O69": [0.21, 8.63, 5.06], "O70": [11.5, 7.93, 2.47], "O71": [10.33, 7.66, 10.18], "O72": [4.34, 5.92, 8.11], "O73": [3.88, 0.43, 10.1], "O74": [8.68, 3.15, 5.12], "O75": [9.2, 9.07, 8.25], "O76": [1.01, 7.71, 7.57], "O77": [4.12, 4.98, 5.07], "O78": [0.69, 4.83, 1.65], "O79": [2.37, 3.75, 6.66], "O80": [9.24, 1.18, 7.84], "O81": [6.21, 2.33, 4.04], "O82": [9.22, -0.9, 2.78], "O83": [6.7, 5.23, 3.6], "O84": [2.81, 5.82, 2.65], "O85": [6.5, 5.37, 0.25], "O86": [10.45, 3.56, 7.34], "O87": [1.27, 6.02, 4.84], "O88": [5.7, 9.27, 1.15], "O89": [4.94, 7.18, 2.47], "O90": [2.6, 3.2, 3.38], "O91": [2.5, 2.25, 8.68], "O92": [1.51, 0.41, 3.61], "O93": [8.66, 9.34, 0.27], "O94": [6.35, 9.35, 3.68], "O95": [9.68, 5.94, 6.08], "O96": [2.8, 0.35, 7.02], "O97": [7.14, 0.73, 1.64], "O98": [4.34, 7.11, -0.1], "O99": [8.36, 6.29, 8.43], "O100": [9.62, 5.59, 3.08], "O101": [5.41, 2.44, 10.53], "O102": [2.17, 1.97, 0.94], "O103": [1.34, 5.28, 8.9], "O104": [8.18, 10.11, 5.59], "Al105": [6.18, 3.78, 1.15]}}, "gap_in_hse06_ev": 3.75, "gap_in_r2scan_ev": 2.52, "levels": [{"charges": "+1/0", "above_valence_edge_in_hse06_ev": 0.81, "below_conduction_edge_in_hse06_ev": 2.94, "above_valence_edge_in_r2scan_ev": -0.01, "notes_on_hse06": ["Here a carrier lies mainly on the film's atoms beyond the defect's first neighbours at charge +1, in a trap that the film has anyway or that the defect made."]}, {"charges": "0/−1", "above_valence_edge_in_hse06_ev": null, "below_conduction_edge_in_hse06_ev": null, "notes_on_hse06": ["Here there is no value, as a carrier is spread over the cell at charge −1."]}], "states_in_hse06": [{"charge": "+1", "unpaired_electrons": 1, "carriers": "some trapped elsewhere in the film", "lowest_of_the_charges_tried_at_fermi_levels": "below 0.81 eV", "formation_energy_in_r2scan_ev": -2.83, "correction_included_in_hse06_ev": 0.09, "bonds_of_the_added_Al": "O at 1.77, O at 1.78, O at 1.79, O at 1.80 Å", "atoms_with_most_spin": [{"atom": "O47", "spin": 0.82, "from_the_added_atom_angstrom": 5.7, "bonds": "Ga at 1.89, Ga at 2.01 Å"}], "other_minima": [{"uncorrected_energy_over_this_in_hse06_ev": 0.34, "unpaired_electrons": 1}, {"uncorrected_energy_over_this_in_hse06_ev": 0.6, "unpaired_electrons": 1, "carriers": "on or beside the defect"}], "unpaired_electrons_tried_in_either_method": [1], "starts": {"HSE06": 3, "r²SCAN": 9}, "largest_force_ev_per_angstrom": 0.026, "relaxed_positions_of_atoms_that_moved_over_0.15_angstrom": {"Ga6": [4.81, 9.56, 2.67], "Ga8": [6.71, 8.83, 5.32], "Ga9": [7.51, 9.32, 1.91], "Ga10": [9.45, 9.58, 4.54], "Ga21": [3.18, 7.33, 1.63], "Ga24": [3.31, 5.64, 9.53], "Ga39": [1.49, 9.02, 3.96], "O42": [2.91, 8.48, 4.91], "O47": [1.78, 7.27, 0.35], "O48": [5.29, 9.97, 5.8], "O63": [10.02, 0.83, 4.9], "O65": [0.52, 3.4, 4.74], "O66": [3.06, 9.09, 2.27], "O69": [0.03, 8.57, 5.08], "O86": [10.49, 3.73, 7.43], "O94": [6.37, 9.28, 3.53], "O98": [4.11, 7.02, -0.03], "O103": [1.5, 5.34, 9.13]}}, {"charge": "0", "unpaired_electrons": 0, "lowest_of_the_charges_tried_at_fermi_levels": "above 0.81 eV", "formation_energy_in_r2scan_ev": -2.84, "bonds_of_the_added_Al": "O at 1.77, O at 1.77, O at 1.79, O at 1.80 Å", "unpaired_electrons_tried_in_either_method": [0], "starts": {"HSE06": 2, "r²SCAN": 9}, "largest_force_ev_per_angstrom": 0.011, "relaxed_positions_of_atoms_that_moved_over_0.15_angstrom": {"Ga6": [4.78, 9.41, 2.72], "O42": [3.08, 8.6, 4.77], "O48": [5.36, 9.99, 5.93]}}, {"charge": "−1", "unpaired_electrons": 1, "carriers": "some spread over the cell", "bonds_of_the_added_Al": "O at 1.77, O at 1.77, O at 1.79, O at 1.81 Å", "atoms_with_most_spin": [{"atom": "Ga37", "spin": 0.02, "from_the_added_atom_angstrom": 6.0, "bonds": "O at 1.92, O at 1.93, O at 1.93, O at 1.98, O at 2.00 Å"}], "unpaired_electrons_tried_in_either_method": [1], "starts": {"HSE06": 2, "r²SCAN": 11}, "largest_force_ev_per_angstrom": 0.014}]}